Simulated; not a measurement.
{"formula": "LaRuZn4", "space_group": "Cmmm", "property": "relaxed structure and formation energy", "method": {"name": "r²SCAN", "program": "dft", "known_error": "On alloys and other crystals with few anions or none in our tests, it missed measured formation enthalpies by 0.05 eV per atom and volumes by 1.5% on average. Its competing phases and elements may have used any of our builds. Put on one zero, their energies agreed within 0.13 meV per atom in nine of ten, but about one magnetic run in fifty ended in another state."}, "notes": ["A learned potential took the relaxation's first steps, and DFT finished it. No distortion of lower symmetry was looked for, except any that an order of spins or orbitals brings, so the crystal may be unstable against one.", "The hull is built from a list of measured and predicted phases of these elements, in the same method. Most of those were relaxed by a learned potential and then loosely by DFT, which in a few left the potential's cell as it was.", "In our tests the cohesive energies of 22 transition metals missed by 0.4 eV per atom on average, and a compound carries its elements' errors in proportion.", "The states at the Fermi level are averaged over about 0.1 eV.", "A label such as Zn1 counts that element's sites, in the structure's order.", "The formation energy is relative to double hcp La, hcp Ru and hcp Zn.", "Our list of phases has no other structure of this formula, so none was compared."], "values": {"formation_energy_eV_per_atom": -0.213, "energy_above_hull_meV_per_atom": 107, "cohesive_energy_eV_per_atom": 2.9, "band_gap_eV": 0.0, "states_at_fermi_level_per_eV_per_atom": 0.46, "unenhanced_sommerfeld_coefficient_mJ_per_K2_per_mol_of_atoms": 1.08, "density_g_per_cm3": 6.91, "volume_Å3_per_atom": 20.1, "magnetic_order": "none", "dimensions_of_bonding": 3, "is_polar": false, "nearest_neighbours_Å": {"Zn–Zn": 2.47, "Ru–Zn": 2.52, "La–Ru": 2.63}, "neighbours": {"La": "2 Ru at 2.63 Å (180° apart) and 4 Zn at 3.04 Å", "Ru": "8 Zn (4 at 2.52 and 4 at 2.97 Å) and 2 La at 2.63 Å", "Zn1": "2 Ru at 2.52 Å and 6 Zn (2 at 2.70 and 4 at 2.81 Å)", "Zn2": "6 Zn (1 at 2.47, 1 at 2.78 and 4 at 2.81 Å), 2 Ru at 2.97 Å and 2 La at 3.04 Å"}, "lowest_mixture_of_other_formulas": [{"formula": "La2Ru3Zn14", "space_group": "R-3m", "share_of_atoms": 0.528, "formation_energy_eV_per_atom": -0.276, "structure_is_from": "our own calculations"}, {"formula": "LaRuZn2", "space_group": "Pnma", "share_of_atoms": 0.333, "formation_energy_eV_per_atom": -0.367, "structure_is_by_analogy": true}, {"formula": "LaZn4", "space_group": "Cmcm", "share_of_atoms": 0.139, "formation_energy_eV_per_atom": -0.372, "structure_is_from": "the Materials Project"}], "energy_above_that_mixture_meV_per_atom": 107}, "structure": {"cell": {"a": 5.397, "b": 8.508, "c": 5.253}, "sites": [["La", "2a", 0, 0, 0], ["Ru", "2d", 0, 0, 0.5], ["Zn", "4f", 0.25, 0.25, 0.5], ["Zn", "4l", 0, 0.5, 0.265]], "relaxed_in": "r²SCAN", "before_relaxation": {"source": "a calculated one from the Alexandria database", "space_group": "Cmmm", "cell": {"a": 5.463, "b": 8.623, "c": 5.29}, "sites": [["La", "2a", 0, 0, 0], ["Ru", "2d", 0, 0, 0.5], ["Zn", "4f", 0.25, 0.25, 0.5], ["Zn", "4l", 0, 0.5, 0.2625]]}}, "notes_on_the_results": {"notes": ["No lower state came from starting with parallel or opposed spins. The first, coarse run had moments, which died in the relaxation."]}, "run_times": {"relaxation_and_ground_state": ["The learned potential PET-MAD, first guess at the structure, which DFT may not use (6 atoms): 9 s on 4 vCPUs (AMD EPYC).", "r²SCAN single point, 10 runs: from 11 s (6 atoms, 256 k-points, light settings) to 44 s (12 atoms, 128 k-points, spin-polarised, light settings) on 4 vCPUs (Intel Xeon), summing to 3.5 min.", "r²SCAN single point, 2 runs (12 atoms, spin-polarised, light settings): 10 s (128 k-points) and 12 s (144 k-points) on 16 vCPUs (Intel Xeon).", "r²SCAN relaxation, 3 runs (6 atoms): from 10 s (300 k-points, spin-polarised, 5 steps) to 18 s (720 k-points, 4 steps) on 16 vCPUs (Intel Xeon), summing to 39 s.", "r²SCAN single point with band energies (6 atoms, 384 k-points, bands at 296 k-points): 11 s on 16 vCPUs (Intel Xeon).", "Together these used 34 vCPU-minutes."]}}